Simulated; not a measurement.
{"formula": "Mg5Pd", "space_group": "P4/mmm", "property": "optical response and colour of a metal", "method": {"name": "r²SCAN", "program": "dft", "known_error": "In our tests on 21 metals, its reflectance near 633 nm missed the measured one by 4 percentage points in the median, but by 19 to 28 in copper, TiN and AuAl₂, and in an earlier test by 38 in VN."}, "notes": ["The spectrum is that of independent particles, without local fields or spin–orbit coupling. The free electrons' damping isn't calculated, but taken as 0.1 eV. The transitions between bands are smeared by 0.1 eV, and their lifetimes, which would smooth peaks and dips, are left out.", "A reflectance is a flat surface's at normal incidence, and the colour is that of its mirror reflection in daylight. They and ε are means over polarisations. The film is free-standing and has that mean ε, and the sunlight is AM1.5G. The sphere is far smaller than the wavelength, and a value for a range is a mean over photon energy.", "The lowest plasmon is taken as the first energy at which ε₁ rises through zero with an ε₂ under 2, or under 5 if that zero is sharp. The strongest peak of energy loss can lie far higher. Over 8 eV ε₁ often grazes zero, so the plasmon can be many eV wide, and another zero could have counted. Its energy hasn't been tested against measurement."], "caution": "The crystal's structure or ground state is in some doubt; see the notes after the results.", "structure": {"cell": {"a": 3.251, "c": 11.434}, "sites": [["Mg", "1a", 0, 0, 0], ["Mg", "2g", 0, 0, 0.3707], ["Mg", "2h", 0.5, 0.5, 0.185], ["Pd", "1d", 0.5, 0.5, 0.5]], "relaxed_in": "r²SCAN", "starting_structure": "a calculated one from the Alexandria database"}, "values": {"unscreened_plasma_energy_of_free_electrons_eV": 6.66, "least_unscreened_plasma_energy_over_polarisations_eV": 6.56, "polarisation_of_plasmon_and_onset": "none, as they are those of the mean ε", "lowest_plasmon_eV": 10.51, "interband_onset_eV": null, "reflectance_percent": {"450 nm": 85, "550 nm": 85, "633 nm": 86, "650 nm": 86}, "permittivity_at_633_nm": {"ε1": -28, "ε2": 13}, "interband_ε2": {"0.5 eV": 64, "0.75 eV": 81, "1 eV": 47, "1.25 eV": 38, "1.5 eV": 35, "2 eV": 11, "3 eV": 3.6, "5 eV": 1.6}, "plasmonic_quality_−ε1/ε2_at_633_nm": 2.2, "colour_CIELAB": {"L*": 94, "a*": 0, "b*": 1, "C*": 1}, "sunlight_absorbed_by_an_opaque_piece_percent": 16, "daylight_through_a_10_nm_film_percent": 25, "width_of_hyperbolic_range_eV": 0.0, "absorption_of_a_small_sphere_in_water_um2_per_um3": {"400 to 700 nm": 9.0, "700 to 1350 nm": 2.1}, "mean_interband_ε2_from_800_to_2500_nm": 53}, "ground_state": {"method": "r²SCAN", "program": "dft", "energy_above_hull_meV_per_atom": 39, "magnetic_order": "none"}, "notes_on_the_results": {"notes": ["The free electrons' plasma energy is 6.66 eV (6.6 across c and 6.9 along c). With the transitions between bands, the lowest plasmon lies at 10.51 eV, where the mean ε₁ rises through zero and ε₂, with the free electrons' part, is 0.60.", "The mean ε₂ of the transitions between bands is already over 1 at 0.3 eV, the lowest energy that is looked at, so no onset is given. A clear window, in which it stays under 1 just above the plasmon, is looked for only where the plasmon lies under 5 eV.", "At 633 nm, depending on the polarisation, it reflects 85% across c and 89% along c, a contrast of 4 points.", "The absorption of a small sphere of it in water has no strong, clear peak between 0.5 and 5 eV, but rises to 328 μm² per μm³ by 5 eV. The sphere's plasmon needs ε₁ near −3.5 and a small ε₂.", "The remaining notes are on the crystal's structure and ground state.", "Learned potentials relaxed some other structures of this formula and put them higher, and DFT didn't calculate them, so one may still be lower."]}, "run_times": {"this_property": ["r²SCAN single point with independent-particle optics (6 atoms, 484 k-points, 242-point k-mesh for the optics, 76 bands, k·p interpolation between the k-points): 47 s on 4 vCPUs (AMD EPYC)."]}}